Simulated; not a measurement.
{"formula": "BaCuF5", "space_group": "C2/m", "property": "band gap and magnetic moments under pressure", "method": {"name": "r²SCAN, from cells of slightly less and more volume with the shape and atoms relaxed, at 0 K", "program": "dft", "known_error": "In our tests of r²SCAN on nine mostly stiff crystals without moments, the gap's dE/d ln V was on average 1.0 eV from the measured one and its dE/dP 7 meV per GPa, though a soft crystal's error per GPa can be many times that, and those tests say nothing of a magnet's slopes."}, "notes": ["The remaining notes are on the crystal's structure and ground state.", "r²SCAN can choose the wrong magnetic order, or give one to a crystal that really has none."], "caution": "Some of these results are doubtful; see the notes after them.", "values": {"gap_slope_with_pressure_meV_per_GPa": 12.2, "gap_slope_with_log_volume_eV": -0.67, "least_direct_gap_slope_with_log_volume_eV": -0.76, "log_moment_slope_with_log_volume": 0.04, "hydrostatic_bulk_modulus_GPa": 54.9}, "structure": {"cell": {"a": 8.918, "b": 3.942, "c": 5.884, "beta": 113.29}, "sites": [["Ba", "2a", 0, 0, 0], ["Cu", "2d", 0, 0.5, 0.5], ["F", "2c", 0, 0, 0.5], ["F", "4i", 0.3372, 0, 0.1781], ["F", "4i", 0.3609, 0, 0.6664]], "relaxed_in": "r²SCAN", "starting_structure": "a guess, made by putting other elements into another crystal's structure, and relaxing or resizing it with learned potentials"}, "ground_state": {"method": "r²SCAN", "program": "dft", "energy_above_hull_meV_per_atom": 25, "band_gap_eV": 1.08, "magnetic_order": "antiferromagnetic"}, "notes_on_the_results": {"notes": ["With 2% less and more volume (steps of 0.02 in ln V), and the shape and atoms relaxed, in the same magnetic order, the pressure changes by +1.17 and −1.03 GPa, which is a bulk modulus of 54.9 GPa. Each 1% of volume changes a by 0.58%, b by 0.21% and c by 0.31%, and the angles too.", "The r²SCAN gap changes by +13 meV when squeezed and by −14 meV when stretched, so dE/d ln V is −0.67 eV and dE/dP is 12.2 meV per GPa.", "The least direct gap changes by +15 meV when squeezed and by −15 meV when stretched, so its dE/d ln V is −0.76 eV and its dE/dP is 13.8 meV per GPa.", "The integral of the spin density's size, which is 0.27 μB per atom, changes by −0.09% when squeezed and by +0.08% when stretched, so d ln m/d ln V is 0.04.", "A slope of under 1 eV in the volume is within the method's error, so even its sign is unsure.", "The remaining notes are on the crystal's structure and ground state.", "The crystal's relaxation began in space group C2/c with 14 atoms in the primitive cell, and ended within 0.03 Å of the higher symmetry of space group C2/m.", "Without a U, the gap in r²SCAN of a compound with moments on an open d shell can be several times too narrow."]}, "run_times": {"this_property": ["r²SCAN relaxation in a fixed cell, 9 runs (28 atoms, 120 k-points, spin-polarised): from 33 s to 61 s (both of those: 3 steps) on 16 vCPUs (AMD EPYC), summing to 7.5 min.", "r²SCAN single point, 2 runs (14 atoms, 240 k-points, spin-polarised): 18 to 23 s each on 16 vCPUs (AMD EPYC).", "r²SCAN single point with band energies, 3 runs (14 atoms, 240 k-points, spin-polarised): from 22 s (bands at 78 k-points) to 29 s (bands at 86 k-points) on 16 vCPUs (AMD EPYC), summing to 76 s.", "Together these used 2.5 vCPU-hours."]}}